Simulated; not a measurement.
{"formula": "Ti7MoN8", "space_group": "Fm-3m", "property": "vacancy", "of": {"defect": "Mo vacancy", "charge": 0}, "method": {"name": "r²SCAN supercell, relaxed in a fixed cell", "program": "dft", "known_error": "In 25 pure metals the vacancy's energy was 0.3 eV from the measured one on average and up to 1.1 eV off; no alloy or metallic compound was checked, and of magnetic compounds only two oxides, whose O vacancies were 0.3 and 0.9 eV too high."}, "notes": ["It is in a supercell of 96 atoms that repeats every 10.4 Å."], "caution": "Some of these results are doubtful; see the notes after them.", "structure": {"cell": {"a": 8.484}, "sites": [["Ti", "4a", 0, 0, 0], ["Ti", "24d", 0, 0.25, 0.25], ["Mo", "4b", 0.5, 0.5, 0.5], ["N", "8c", 0.25, 0.25, 0.25], ["N", "24e", 0.2448, 0, 0]], "relaxed_in": "r²SCAN", "starting_structure": "an ordered model of a disordered alloy, made by putting other elements into a structure from the Materials Project or the Crystallography Open Database and relaxing it with the learned potential PET-OMat"}, "values": {"formation_energy_with_its_atom_put_in_its_element_eV": -0.22, "the_same_with_no_atom_moved_eV": 0.26, "element_as": "bcc Mo (space group Im-3m)", "change_of_net_moment_muB": 0.0}, "ground_state": {"method": "r²SCAN", "program": "dft", "energy_above_hull_meV_per_atom": 29, "magnetic_order": "none"}, "notes_on_the_results": {"notes": ["Another defect let the crystal relax to a form that is 3 meV per atom lower, so the crystal may be unstable, though in a metal so small a gain may come from the sampling of k-points.", "Since its energy is below zero, the perfect crystal would give up some Mo to the element.", "Relaxing moves the nearest atoms: 6 N by 0.01 Å outwards on average.", "A learned potential (PET-OMat) gave DFT its first guess. It finds the crystal itself ready to distort, which may be its own error, so it didn't look for other minima, and one may be lower."]}, "run_times": {"this_property": ["The learned potential PET-OMat, relaxations of a supercell with a vacancy (95 atoms, 1 defect position): 51 s on 16 vCPUs (AMD EPYC).", "r²SCAN relaxation in a fixed cell, 2 runs (3×3×3 k-mesh): 62 s (96 atoms, 5 steps) and 63 s (95 atoms, 6 steps) on 16 vCPUs (AMD EPYC).", "r²SCAN single point, 4 runs (95 atoms): from 40 s (3×3×3 k-mesh) to 2.7 min (180 k-points) on 16 vCPUs (AMD EPYC), summing to 6.6 min.", "r²SCAN single point, 2 runs (16 atoms): 11 s (162 k-points) and 52 s (1,080 k-points) on 4 vCPUs (AMD EPYC).", "Together these used 2.6 vCPU-hours.", "Its runs, timed or not, include those on the perfect crystal, but not any shared ones behind its element's energy."]}}